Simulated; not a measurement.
{"formula": "Ba2InGeTe5", "space_group": "Cmc2_1", "property": "orbital make-up of the electronic states", "method": {"name": "r²SCAN+rVV10, with Löwdin's projections of the states", "program": "our DFT code", "known_error": "In our tests on 61 crystals, our DFT code and VASP agreed within 0.05 eV on a centre and 1 point on a share nine times in ten, but another choice of orbitals often changes a share by 10 to 60% of itself, and typically moves a centre by 0.1 eV, or by 0.3 for an early metal's d and 0.7 for a metal's p."}, "notes": ["Our DFT code projects the states on free atoms' orbitals, made orthogonal by Löwdin's method, and our own script averages over energy, so counts and shares are approximate.", "A shell's centre is the mean energy of the middle 80% of its filled states, over all its element's atoms, and its marks are the means around their 10% and 90% points. Its count includes its share of the bonds, so a formally empty shell has one too.", "Energies are from the Fermi level, and states are counted down to −17 eV. A shell may have gaps between its marks, so its centre is a mean and needn't be a level. Weight in a distant band can pull a mark far out, and the centre too.", "Densities of states are of both spins, and are converged to about 5%, except beside narrow peaks and in dips. Those at the Fermi level are averaged over about 0.1 eV, so beside a steep edge they take in its tail.", "The rest of the states lies in shells that aren't named, such as most elements' outer s, or in no orbital, as between the atoms. Most metals' empty p shells aren't projected on, so their neighbours' counts and shares take in part of that weight.", "The empty d shell of Ba is projected on for the shares, and not for the counts.", "The d shell of Ba is wide enough to take in part of the neighbours' states, so its weight at the Fermi level can be too high.", "These states are calculated without spin–orbit coupling, which would split Ba 5p, In 5p and Te 5p."], "values": {"filled_shells": {"Ba 5p": {"electrons_per_atom": 6.0, "centre_eV": -12.99, "lower_mark_eV": -13.2, "upper_mark_eV": -12.3}, "In 5s": {"electrons_per_atom": 1.1, "centre_eV": -5.88, "lower_mark_eV": -10.9, "upper_mark_eV": -3.3}, "In 5p": {"electrons_per_atom": 1.8, "centre_eV": null, "lower_mark_eV": null, "upper_mark_eV": -1.2}, "Ge 4s": {"electrons_per_atom": 1.8, "centre_eV": -7.36, "lower_mark_eV": -11.2, "upper_mark_eV": -1.5}, "Ge 4p": {"electrons_per_atom": 2.2, "centre_eV": null, "lower_mark_eV": null, "upper_mark_eV": -1.2}, "Te 5s": {"electrons_per_atom": 1.8, "centre_eV": -10.41, "lower_mark_eV": -11.6, "upper_mark_eV": -7.8}, "Te 5p": {"electrons_per_atom": 4.7, "centre_eV": -1.77, "lower_mark_eV": -4.1, "upper_mark_eV": -0.6}}, "states_at_the_fermi_level_per_eV_per_atom": 0.36, "mean_states_per_eV_per_atom_in_ranges_from_the_fermi_level": {"−1.5 to 0 eV": 0.95, "−0.3 to 0 eV": 0.43, "0 to 0.3 eV": 0.27, "0 to 1.5 eV": 0.076}, "shares_at_the_fermi_level_percent": {"Te 5p": 75, "Ge 4s": 10, "Ge 4p": 5, "Ba 5d": 4, "In 5p": 2, "Te 5s": 1, "the rest": 2}, "states_at_the_fermi_level_per_eV_per_atom_of_its_element": {"Ba 5d": 0.064, "In 5s": 0.015, "In 5p": 0.051, "Ge 4s": 0.33, "Ge 4p": 0.17, "Te 5s": 0.006, "Te 5p": 0.48}}, "structure": {"cell": {"a": 4.535, "b": 20.713, "c": 13.461}, "sites": [["Ba", "4a", 0, 0.1131, 0], ["Ba", "4a", 0, 0.1253, 0.3847], ["In", "4a", 0, 0.4277, 0.238], ["Ge", "4a", 0, 0.2299, 0.6653], ["Te", "4a", 0, 0.0468, 0.6234], ["Te", "4a", 0, 0.2795, 0.0287], ["Te", "4a", 0, 0.2994, 0.3175], ["Te", "4a", 0, 0.3574, 0.6899], ["Te", "4a", 0, 0.4992, 0.4115]], "relaxed_in": "r²SCAN+rVV10", "starting_structure": "a calculated one from the Alexandria database"}, "ground_state": {"method": "r²SCAN+rVV10", "program": "our DFT code", "energy_above_hull_meV_per_atom": 75, "magnetic_order": "none"}, "notes_on_the_results": {"notes": ["Part of In 5p lies far down, among the s bands, which pull its lower mark down to −10.7 eV, and can pull its centre too, which comes out at −4.45 eV, so neither is given as a value.", "Part of Ge 4p lies far down, among the s bands, which pull its lower mark down to −10.1 eV, and can pull its centre too, which comes out at −3.46 eV, so neither is given as a value.", "Within 1.5 eV of the Fermi level the density of states, per eV and atom and averaged over about 0.1 eV, is highest (1.42) at −1.15 eV. It stays above half of that from −2.18 to −0.53 eV, which reaches beyond those 1.5 eV. Unaveraged, it is under 0.002, as in a gap or a very light band, from about +0.53 to +1.33 eV."]}, "run_times": {"this_property": ["Our DFT code, r²SCAN+rVV10 single point with density of states, 2 runs (18 atoms, 192 k-points, 1,125-point k-mesh for the density of states): 7.0 to 9.9 min each on 16 vCPUs (Intel Xeon).", "Of these, the runs added for the analysis of the shells (methods run: r²SCAN+rVV10) used 2.6 vCPU-hours.", "Of these, the runs added for the analysis of the Fermi level (methods run: r²SCAN+rVV10) used 1.9 vCPU-hours.", "A calculation may also rest on runs that weren't added for it."]}}